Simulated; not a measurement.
{"compound": "C2H6Cl3NOSi", "formula": "C2H6Cl3NOSi", "g_per_mol": 194.5, "smiles": "CN(C)O[Si](Cl)(Cl)Cl", "crystal": "The start is a measured structure (at 149 K, Losehand et al., 1999, doi:10.1039/a906688h; COD 7027775). As it's used here, it's in P2_1/c and is made of molecules, with 8 C2H6Cl3NOSi in a primitive cell.", "method": "Plane-wave PAW DFT in VASP 6.6.1, at 520 eV, without spin–orbit coupling. rev-vdW-DF2 relaxed the crystal, with its cell and in its starting symmetry unless a mode at Γ proved clearly unstable, and the free molecule. r²SCAN-D4, r²SCAN+rVV10 and, in all but the dearest crystals, PBE0-D4 are single points on those structures. The compound is taken to stay this crystal and to evaporate whole: melting, other crystal forms, the loss of a ligand and decomposition weren't calculated, so a value doesn't show that it can be sublimed. Each molecule is in a cube that keeps it over 9 Å from its images, with a dipole correction. The crystal's k-mesh is 2×2×1 for its energies, in a primitive cell of 7.4×11.5×18.9 Å, and repeats over at least 10.5 Å for its relaxation. PBE0's exact exchange is cut off at 7 Å in both phases. No larger or smaller molecule was tried in the vapour. Its vibrations weren't calculated, so it has no vapour pressure, and the crystal's stability is untested.", "known_errors": ["In a check against measurements, rev-vdW-DF2 met our marks for enthalpies and temperatures, but missed our mark for changes between like compounds. They're mostly halides, carbonyls, cyclopentadienyls and β-diketonates, with no amide or alkoxide. Some vibrations, single points and gases' shapes were redone after its first scores.", "On 69 measured crystals the enthalpy's mean error was 13% in rev-vdW-DF2, 13% in r²SCAN-D4, 19% in r²SCAN+rVV10 and 11% in PBE0-D4, with biases of +8%, +3%, +17% and +3%. Part of that is the measurements', as two of one compound differ by 13% on average, in the 39 that have several. In rev-vdW-DF2 the change between 92 like pairs was off by 14 kJ/mol (81% of its mean size), with the right sign in 40 of the 53 changes of 10 kJ/mol or more.", "On 29, the kelvins at which a measured pressure is reached were off by 8%, 12%, 8% and 12%, in that order of methods, and the pressures by a mean 1.0, 1.6, 1.0 and 1.7 powers of ten. For the 16 metal-organics, hypothetical packings included, log10 of the calculated pressure over the measured one averaged +1.2, +1.9, +0.1 and +2.4, and 9 M(acac)3's entropies of sublimation were 12 to 20% too high, which r²SCAN+rVV10's high enthalpies offset.", "Hypothetical packings were off by 24% in 25 enthalpies and 15% in 6 temperatures, in rev-vdW-DF2. The worst temperature, ZrBr4's, was off by -44%.", "A second DFT program, our DFT code, repeated 44 early crystals' static energies on the same structures. It differed by a mean 1.5% in r²SCAN+rVV10, but was always lower in rev-vdW-DF2: by 4 to 7% for compounds with carbon, and by up to 18% for halides.", "In small crystals, 680 eV (six tested) or finer grids (five) moved the static energies by 0.6% at most. Another 3 Å on the least vacuum and the mesh's least repeat (eleven) moved them by up to 0.3%, or 2% in SbI3. A larger cell for the vibrations moved six crystals' entropies by up to 1.6%, and their lowest optical modes by up to 7%, but in 39 whose first cell had forces of over 0.04 eV/Å it moved the entropy by up to 6%, and in 17 of those a low mode by 10 to 58%. ", "For a random 30 early molecules of over 35 atoms, a longer search of the gas's shapes, from another seed, gained at most 0.6 kJ/mol (0.3% of the static energy). "], "spin": {"net_unpaired_electrons": "0", "about": "No other spin of the crystal's own molecule was calculated."}, "sublimation": [{"change": "C2H6Cl3NOSi, crystal → C2H6Cl3NOSi, gas", "static_energy_kJ_per_mol": {"rev-vdW-DF2": 68.0, "r²SCAN-D4": 60.0, "r²SCAN+rVV10": 67.7, "PBE0-D4": 62.5, "range": "8.0 kJ/mol, 12% of their mean size"}, "enthalpy_at_298_K_kJ_per_mol_guessed_as_2RT_less": {"rev-vdW-DF2": 63.0, "r²SCAN-D4": 55.0, "r²SCAN+rVV10": 62.7, "PBE0-D4": 57.5, "range": "8.0 kJ/mol, 13% of their mean size"}}], "parts_of_the_first_static_energy_kJ_per_mol": {"parting_the_rigid_molecules_in_rev-vdW-DF2": 68.4, "their_relaxing_in_the_gas_in_rev-vdW-DF2": -0.4, "the_D4_term_of_r²SCAN-D4": 36.8, "the_D4_term_of_PBE0-D4": 66.3}, "in_rev-vdW-DF2": {"mean_bonds_Å": {"measured": {"Si–Cl": 2.017, "Si–O": 1.619}, "relaxed_crystal": {"Si–Cl": 2.043, "Si–O": 1.648}, "gas": {"Si–Cl": 2.041, "Si–O": 1.652}}, "crystal": {"density_g_per_cm3": 1.624, "short_contacts_between_molecules_Å": {"Cl···Cl": 3.37, "Cl···O": 3.15, "N···H": 2.75}, "space_group": "P2_1/c", "hall_symbol": "-P 2ybc", "cell_Å_and_degrees": [11.459, 7.421, 18.912, 90.0, 98.41, 90.0], "fractional_sites": "Cl 0.5546 0.3991 0.7840; Cl 0.6185 0.4673 0.9584; Cl 0.8332 0.4684 0.8592; Cl 0.9338 0.1624 0.7219; Cl 0.6662 0.2204 0.6299; Cl 0.9033 0.2508 0.5482; Si 0.6616 0.5383 0.8609; Si 0.8376 0.3047 0.6413; O 0.6333 0.7513 0.8407; O 0.8550 0.5166 0.6667; N 0.7098 0.8493 0.9000; N 0.7829 0.6131 0.6051; C 0.6282 0.9589 0.9342; C 0.7886 0.9594 0.8638; C 0.6927 0.7101 0.6370; C 0.8656 0.7345 0.5773; H 0.6810 0.0343 0.9778; H 0.5779 0.0536 0.8960; H 0.5667 0.8704 0.9574; H 0.8437 0.0390 0.9051; H 0.8458 0.8715 0.8370; H 0.7391 0.0518 0.8243; H 0.7318 0.8042 0.6794; H 0.6396 0.7872 0.5940; H 0.6355 0.6133 0.6593; H 0.9345 0.6547 0.5572; H 0.8161 0.8089 0.5322; H 0.9064 0.8300 0.6186"}, "gas": {"C2H6Cl3NOSi": {"search": "The learned potential OrbMol-v2 relaxed 16 shaken starts, with any groups turned, and no other isomer tried. DFT relaxed the shape that it has in the crystal's start, and the potential's lowest. They ended within 0.3 kJ/mol.", "dipole_D": 2.95, "structure_Å": "Cl -1.113 -1.801 -1.235; Cl -1.034 1.511 -0.991; Cl -1.064 -0.352 1.754; Si -0.372 -0.234 -0.163; O 1.267 -0.410 -0.265; N 1.783 0.751 0.529; C 2.599 1.517 -0.405; C 2.577 0.157 1.598; H 3.024 2.367 0.149; H 3.419 0.908 -0.833; H 1.965 1.902 -1.213; H 3.001 0.982 2.190; H 1.927 -0.444 2.245; H 3.397 -0.474 1.203"}}}, "run_times": ["r²SCAN single point on a molecule, to choose its spin, in VASP (14 atoms): 35 s on 16 vCPUs (AMD EPYC).", "rev-vdW-DF2 relaxation of a crystal and its cell in VASP (112 atoms): 715 s on 16 vCPUs (AMD EPYC).", "single points on a crystal, up to r²SCAN+rVV10, in VASP (112 atoms): 427 s on 16 vCPUs (AMD EPYC).", "single points on a crystal, up to PBE0, in VASP (112 atoms): 2,189 s on 16 vCPUs (AMD EPYC).", "rev-vdW-DF2 single point on a molecule in its crystal's shape, in VASP, 2 runs (14 atoms): 56 to 63 s each on 16 vCPUs (AMD EPYC).", "a search of a molecule's shapes, with the learned potential OrbMol-v2 (14 atoms): 21 s on 8 vCPUs (AMD EPYC).", "rev-vdW-DF2 relaxation of a molecule in VASP, 2 runs (14 atoms): 123 to 200 s each on 16 vCPUs (AMD EPYC).", "single points on a molecule, up to r²SCAN+rVV10, in VASP (14 atoms): 407 s on 16 vCPUs (AMD EPYC).", "single points on a molecule, up to PBE0, in VASP (14 atoms): 82 s on 16 vCPUs (Intel Xeon)."]}